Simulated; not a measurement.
{"formula": "MgZnSe2", "space_group": "P-4m2", "property": "point defect", "of": {"defect": "Al on Mg's site"}, "method": {"name": "r²SCAN+rVV10 supercell at one k-point, searched from several starting structures in PBEsol, corrected for its size, and set against HSE06's band edges, with the energies of the states that are stable or nearly so from a larger supercell of 96 atoms", "program": "VASP 6.6.1, with our DFT code for the band edges and the permittivity, and pydefect 0.10.1 for the correction", "known_error": "Twenty donors' levels were 0.15 eV from measured ones on average, but the seven deeper than 0.1 eV were 0.4 off and the worst 1.4; formation energies were 0.5 eV off for Schottky and Frenkel pairs, nearly all in halides, and a like calculation of neutral oxygen vacancies was 0.8 eV off; those tests had no larger supercell."}, "notes": ["Charges from +1 to −1 were calculated, in a supercell of 48 atoms whose images lie 10.8 Å apart. There, at one mean-value k-point, away from Γ, VASP relaxed eight defect structures with PBEsol, and then, with r²SCAN+rVV10, the best at each charge that the defect held. A relaxation stops, often at its first step in the second functional, once it is predicted to gain under 4 meV more in the first or 8 meV in the second, and that gain is counted. One that runs out of steps may have up to 50 meV left. The size correction (after Kumagai and Oba) uses a static permittivity of 7.8 to 8.1 by axis.", "A DX centre isn't ruled out, since the search has missed that deep state of charge −1 in other such donors. Only the nearest neighbours are listed, so longer bonds may be left out. HSE06 often makes so wide a gap too narrow, by a few tenths of an eV or, in the widest, by over 2 eV, so levels may lie further from one edge or both than is given, and one just inside the true gap may be missed. The edges' error also passes into the formation energies of charged states, and of those with a shallow or localised carrier.", "The remaining notes are on the crystal's structure and ground state.", "The gap in r²SCAN+rVV10 is typically 20 to 30% too narrow, by our tests."], "caution": "The crystal's structure or ground state is in some doubt; see the notes after the results.", "structure": {"cell": {"a": 4.08, "c": 5.817}, "sites": [["Mg", "1a", 0, 0, 0], ["Zn", "1c", 0.5, 0.5, 0.5], ["Se", "2g", 0, 0.5, 0.2629]], "relaxed_in": "r²SCAN+rVV10", "starting_structure": "an ordered model of a disordered alloy, made by putting other elements into a structure from the Materials Project or the Crystallography Open Database and relaxing it with the learned potential PET-OMat"}, "values": {"host_band_gap_eV": 2.94, "stable_charges": [1, 0], "further_charges_may_be_stable": true, "transition_levels": [{"charges": "+1/0", "above_valence_band_eV": 2.9, "below_conduction_band_eV": 0.04, "kind": "shallow donor"}], "formation_energy_with_fermi_level_at_valence_band_top_eV": {"+1": -1.96, "0": 0.94, "-1": 4.37}, "formation_energy_with_fermi_level_in_mid_gap_eV": -0.49, "growth_for_these_energies": {"favours_the_defect": "most", "chemical_potentials_from_elements_at_0_K_eV": {"Al": -0.1, "Mg": -1.29}, "in_equilibrium_with": ["the phases into which the crystal would decompose, in its place", "elemental Zn", "solid ZnAl₂Se₄ from the Materials Project"]}}, "ground_state": {"method": "r²SCAN+rVV10", "program": "our DFT code", "energy_above_hull_meV_per_atom": 30, "magnetic_order": "none"}, "notes_on_the_results": {"notes": ["Aligned by the mean electrostatic potential, HSE06's valence-band top lies 0.34 eV below r²SCAN+rVV10's, and its conduction-band bottom 0.18 eV above r²SCAN+rVV10's, whose gap is 2.42 eV with the supercell's settings. Unless it is said below, a deep level stays put while those edges move, so its depth changes by that edge's shift.", "With r²SCAN+rVV10, VASP also relaxed the states that are stable or nearly so in a larger supercell, of 96 atoms whose images lie 14.2 Å apart, and corrected them likewise. That changed their energies by −0.02 eV at +1. The results include those changes, while the structures and any other state's energy are the first cell's. Counting from the valence-band top, the first cell alone gave (+1/0) shallow, about 0.038 eV from the conduction-band bottom by a hydrogen-like model.", "The level (+1/0) is shallow: no deeper state of its electron was found by a search that began in PBEsol, and a hydrogen-like model with a calculated band mass of 0.18 free-electron masses binds it by roughly 0.038 eV. No negative state was found to be stable in the gap (though the crossing (+1/−1) lies only 0.22 eV inside the conduction band).", "At a charge of +1, it has 4 Se at 2.42 Å, where Mg had 4 Se at 2.55 Å.", "At a charge of −1 it or the atoms near it can rearrange, but the best such structure that was found misses being stable by 0.48 eV where it comes nearest: it has 4 Se at 2.46 to 2.76 Å and 1 Zn at 2.49 Å, where Mg had 4 Se at 2.55 Å, and lies 0.6 Å off the site, and one Zn atom has moved 1.4 Å towards the defect's site.", "These energies put the crystal 30 meV per atom above its competing phases of other formulas, which is within the functional's error, so it is taken as level with them, which narrows the chemical potentials' range or fixes them.", "With the Fermi level less than 1.96 eV above the valence-band top its energy is below zero, so it would form until it had pushed the Fermi level back.", "The remaining notes are on the crystal's structure and ground state.", "Another structure of this formula, one from Alexandria in space group Pna2_1, lies 6 meV per atom below the crystal."]}, "run_times": {"this_property": ["Our DFT code, r²SCAN single point, 2 runs (4 atoms): 5 s (96 k-points) and 6 s (392 k-points) on 4 vCPUs (AMD EPYC).", "Our DFT code, r²SCAN single point with band energies, 3 runs (4 atoms): from 4 s (96 k-points, bands at 3 k-points) to 8 s (96 k-points, bands at 78 k-points) on 4 vCPUs (AMD EPYC), summing to 17 s.", "Our DFT code, HSE06 single point with band energies (4 atoms, 108 k-points, bands at 1 k-point): 15 s on 16 vCPUs (AMD EPYC).", "Our DFT code, r²SCAN DFPT Γ-point phonons, permittivity and Born charges with their ground state (4 atoms, 150 k-points, further k-points of its own for the field's response): 31 s on 4 vCPUs (AMD EPYC).", "pydefect, finite-size charge corrections, 11 runs: 2 to 3 s each on 4 vCPUs (Intel Xeon), summing to 25 s.", "Its runs, timed or not, include those on the perfect crystal, and any on an element, but not those behind its hull of competing phases."]}}